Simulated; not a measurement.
{"material": "Hf0.5Zr0.5O2 with La on 6.25% of the cation sites, Y on 6.25% of the cation sites and compensating vacancies on 3.12% of the O sites, stress-free", "series": ["Hf0.5Zr0.5O2 with 2 La on cation sites, 2 X on cation sites and 2 anion vacancies, in a cell of 32 formula units, stress-free: the element X changes", "Hf0.5Zr0.5O2 with n La on cation sites, n Y on cation sites and n anion vacancies, in a cell of 32 formula units, stress-free: the number n changes", "Fluorite oxides with 2 La on cation sites, 2 Y on cation sites and 2 anion vacancies, in a cell of 32 formula units, stress-free: the host changes"], "method": "Plane-wave PAW DFT in our DFT code, with static nuclei, in a neutral periodic cell of 32 formula units, Hf14Zr14La2Y2O62. Structures were searched with the learned potential PET-MAD, which also proposed the steps, and relaxed on r²SCAN+rVV10's forces at the k-point (¼, ¼, ¼). Values in r²SCAN, PBEsol and LDA are each relaxed again in that functional, on its own lattice, and HSE06's are single points on the r²SCAN+rVV10 structures. Energies, gaps and charges are taken on four k-points that include Γ, after a search for lower electronic states, which also tries spin in the main method, and in the others if the gap is narrow. A gap is between the last filled and the first empty level there, a defect's included. The smooth cutoff is centred at 570 eV, or 510 eV in HSE06. The cell's edges are free and its angles held. The polar phase's long axis is a, its polar and spacer layers alternate along b, and its polar axis is c. Space groups are those of the pure oxides. The starting state was tested for a plateau by relaxing its atoms further, towards 0.001 eV/Å, and then its cell if they moved, and any fall of over 0.5 meV per formula unit was kept. The reversed states and any minimum on a route weren't tested so. The cations are in one fixed quasi-random arrangement. Coordinations are Hoppe's effective ones, with their weighted bond lengths. The dopants' and vacancies' sites aren't searched again in the reversed state, so it can differ in energy. Uniform reversal is a climbing elastic band on which the rows of anions along c are held in step, as is the ions' net shift along a and b. The atoms are otherwise free. A barrier is its top over the starting state. That top wasn't tested for a second unstable direction, so a lower way may lie beside it. The polarisation is half the charge that a reversal moves along c, by Berry phases. Those phases, and the images' and the reversed state's energies, are at (¼, ¼, ¼). The steepest slope is the field along c at which the band's own path would run downhill throughout. Nothing is relaxed in a field, so it only estimates the intrinsic coercive field. Real films switch by nuclei and moving walls, at lower fields. The free path holds no atoms, and its barrier depends on the cell's size. It was searched with PET-MAD, on which its way between the saddles rests. The other methods have only the saddle that is highest in the main one.", "known_errors": ["The checks against measurements give mean differences, for r²SCAN+rVV10 unless another method is named. Our marks were set beforehand. A value's is in brackets, and changes between compositions or stresses have to be within 50% of their size, with 80% going the right way.", "The polarisation by the tetragonal route, against spontaneous ones inferred from Y-doped HfO2 films: 12% off on 3 values (mark 20%). This met our marks.", "That polarisation, against √3 times the remanent one of (111) HfO2 films with Ce, Y or Zr: 2.1 times as large on 5 values (mark 20%); the changes are 46% off; 2 of 2 go the right way. This missed our marks. A remanent value counts only the part of a film that is polar and switches.", "The steepest slope of a uniform reversal's energy against its polarisation, on the route where it's least, against the coercive fields along c of (111) HfO2 films with Ce, Y or Zr: 7.7 times as large on 5 values (mark 50%). This missed our marks. Films switch by nuclei and moving walls.", "Barriers have no measured values. Other dopants weren't checked, nor the effects of vacancies or strain.", "VASP's r²SCAN+rVV10 differs by 4% on 22 barriers (of 74 meV per formula unit on average).", "In undoped crystals, on 24 barriers (of 106 meV per formula unit on average), the differences from the RPA are 5% for r²SCAN+rVV10, 7% for r²SCAN, 5% for PBEsol, 9% for LDA and 12% for HSE06.", "The free path is searched twice, the second time harder, and the lower sound one is kept. ", "Our DFT code warns that the Berry phases' mesh is coarse, but 2×2×4 k-points changed 15 polarisations by 0.3% at most.", "Another quasi-random arrangement of the dopants changed 48 uniform barriers by 11% on average, and 37 meV per formula unit at most."], "doubts": ["Some of these results are doubtful; see the notes after them."], "starting_state": {"r²SCAN+rVV10": {"a_b_c_A": [5.273, 5.097, 5.149], "volume_per_cation_site_A3": 34.59, "by_element": {"La": {"coordination": 7.1, "bond_A": 2.414, "bader_charge_e": 2.15}, "Hf": {"coordination": 6.5, "bond_A": 2.124, "bader_charge_e": 2.72}, "Zr": {"coordination": 6.6, "bond_A": 2.145, "bader_charge_e": 2.68}, "Y": {"coordination": 6.7, "bond_A": 2.287, "bader_charge_e": 2.24}, "O": {"coordination": 3.3, "bond_A": 2.147, "bader_charge_e": -1.36}}, "mean_anion_shifts_from_fluorite_A": {"tetragonal_along_a": 0.304, "polar_along_c": 0.232, "antipolar_along_c": 0.226}}, "gap_eV": {"r²SCAN+rVV10": 4.23, "HSE06": 5.36}}, "uniform_reversal": {"by the tetragonal structure": {"motion": "The threefold oxygens go back through their fluorite sites, and the same layers end polar.", "no_band_to_a_reversed_state": "In r²SCAN+rVV10 the reversed state relaxed to a structure nearer to the tetragonal phase. It ended 0.27 Å rms from the pure tetragonal phase, with 1 atom over 0.7 Å from its sites, and 14% of the way to the antipolar phase.", "r²SCAN+rVV10": {"tetragonal_minimum": "a distorted one, in which only 48% of the Hf and Zr that could have eight bonds keep them", "anions'_mean_travel_against_the_cations_A": 0.211, "effective_charge_of_an_anion_over_that_travel_e": -1.99, "images": {"charge_switched_uC_per_cm2": [0.0, 5.1, 11.1, 17.5, 26.1, 33.8, 37.8], "energy_meV_per_formula_unit": [0.0, 7.2, 21.6, 28.1, 22.3, 9.4, 4.0], "largest_force_left_eV_per_A": 0.04}}, "top": {"r²SCAN+rVV10": {"a_b_c_A": [5.224, 5.119, 5.147], "volume_per_cation_site_A3": 34.41, "by_element": {"La": {"coordination": 7.5, "bond_A": 2.417, "bader_charge_e": 2.15}, "Hf": {"coordination": 6.4, "bond_A": 2.125, "bader_charge_e": 2.72}, "Zr": {"coordination": 6.5, "bond_A": 2.15, "bader_charge_e": 2.69}, "Y": {"coordination": 6.5, "bond_A": 2.279, "bader_charge_e": 2.24}, "O": {"coordination": 3.3, "bond_A": 2.152, "bader_charge_e": -1.36}}, "mean_anion_shifts_from_fluorite_A": {"tetragonal_along_a": 0.24, "polar_along_c": 0.123, "antipolar_along_c": 0.089}}, "gap_eV": {"r²SCAN+rVV10": 4.35, "HSE06": 5.49}}}, "with the layers changing roles": {"motion": "The spacer layers turn polar as the polar ones turn into spacers. Halfway is the Pbcn structure, or the tetragonal one where the antipolar shift vanishes.", "no_band_to_a_reversed_state": "In r²SCAN+rVV10 the reversed state relaxed to a structure nearer to the tetragonal phase. It ended 0.32 Å rms from the pure tetragonal phase, with 3 atoms over 0.7 Å from its sites, and 32% of the way to the polar phase."}, "across the cation planes": {"motion": "The threefold oxygens go on through a plane of cations, by the Pbcm structure. That moves charge the opposite way to the other two routes.", "barrier_meV_per_formula_unit": {"r²SCAN+rVV10": 157.7, "r²SCAN": 165.7, "PBEsol": 156.6, "HSE06": 182.6}, "polarisation_uC_per_cm2": {"r²SCAN+rVV10": 70.2, "r²SCAN": 70.6, "PBEsol": 70.5}, "steepest_slope_as_a_field_there_and_back_MV_per_cm": {"r²SCAN+rVV10": [17.3, 30.4], "r²SCAN": [18.3, 31.6], "PBEsol": [17.8, 29.3]}, "reversed_state's_energy_meV_per_formula_unit": {"r²SCAN+rVV10": 36.7, "r²SCAN": 36.2, "PBEsol": 33.8}, "r²SCAN+rVV10": {"anions'_mean_travel_against_the_cations_A": 0.782, "effective_charge_of_an_anion_over_that_travel_e": -2.0, "images": {"charge_switched_uC_per_cm2": [0.0, 6.4, 14.5, 25.2, 38.5, 53.6, 70.8, 83.3, 95.2, 106.4, 115.5, 122.5, 128.0, 134.0, 140.4], "energy_meV_per_formula_unit": [0.0, 7.2, 33.0, 72.5, 117.1, 149.0, 157.6, 152.7, 138.5, 122.2, 116.1, 106.2, 86.0, 46.5, 36.7], "largest_force_left_eV_per_A": 0.06}}, "top": {"r²SCAN+rVV10": {"a_b_c_A": [5.299, 5.031, 5.115], "volume_per_cation_site_A3": 34.09, "by_element": {"La": {"coordination": 6.9, "bond_A": 2.42, "bader_charge_e": 2.14}, "Hf": {"coordination": 6.0, "bond_A": 2.102, "bader_charge_e": 2.7}, "Zr": {"coordination": 6.3, "bond_A": 2.142, "bader_charge_e": 2.67}, "Y": {"coordination": 6.3, "bond_A": 2.269, "bader_charge_e": 2.25}, "O": {"coordination": 3.1, "bond_A": 2.126, "bader_charge_e": -1.35}}, "mean_anion_shifts_from_fluorite_A": {"tetragonal_along_a": 0.341, "polar_along_c": 0.625, "antipolar_along_c": 0.624}}, "gap_eV": {"r²SCAN+rVV10": 3.76, "HSE06": 4.85}}}}, "lowest_free_path_found": {"search": "PET-MAD relaxed 2 paths, towards 1 reversed state. The one that was kept, by its r²SCAN+rVV10 top, began as the route across the cation planes, taken by single rows of oxygen. It has 12 high summits in PET-MAD, of which r²SCAN+rVV10 refined 1.", "barrier_meV_per_formula_unit": {"r²SCAN+rVV10": 68.4, "HSE06": 70.2}, "r²SCAN+rVV10": {"barrier_eV_per_cell": 2.19, "barrier_over_the_lowest_uniform_one": 0.43, "rows_of_oxygen_at_the_top": {"under a fifth of the way": 0, "on their way": 1, "over four fifths of the way": 7}}, "top": {"r²SCAN+rVV10": {"a_b_c_A": [5.268, 5.101, 5.147], "volume_per_cation_site_A3": 34.58, "by_element": {"La": {"coordination": 6.8, "bond_A": 2.387, "bader_charge_e": 2.14}, "Hf": {"coordination": 6.5, "bond_A": 2.129, "bader_charge_e": 2.72}, "Zr": {"coordination": 6.5, "bond_A": 2.142, "bader_charge_e": 2.68}, "Y": {"coordination": 6.0, "bond_A": 2.252, "bader_charge_e": 2.23}, "O": {"coordination": 3.3, "bond_A": 2.146, "bader_charge_e": -1.36}}, "mean_anion_shifts_from_fluorite_A": {"tetragonal_along_a": 0.241, "polar_along_c": 0.942, "antipolar_along_c": 0.953}}, "gap_eV": {"r²SCAN+rVV10": 3.69, "HSE06": 4.81}}}, "changes": {"from": "Hf0.5Zr0.5O2, stress-free", "the barrier to uniform reversal across the cation planes, in meV per formula unit": {"r²SCAN+rVV10": 9.5, "r²SCAN": 3.9, "PBEsol": 4.2, "HSE06": 1.1, "methods_agree_on_the_sign": "too close to tell among these, but there is no value in LDA"}, "the barrier on the lowest free path found, in meV per formula unit": {"methods_agree_on_the_sign": "yes among these, but there is no value in r²SCAN, PBEsol and LDA"}, "the polarisation that reverses across the cation planes, in μC/cm²": {"r²SCAN+rVV10": 2.9, "r²SCAN": 2.1, "PBEsol": 3.5, "methods_agree_on_the_sign": "yes among these, but there is no value in LDA"}}, "r²SCAN+rVV10_structure_at_the_top_across_the_cation_planes": {"cell_A": [[10.598, 0.0, 0.0], [0.0, 10.061, 0.0], [0.0, 0.0, 10.231]], "fractional_positions": {"La": "0.0041 0.0014 0.9787; 0.5006 0.4990 0.4710", "Hf": "0.0184 0.0091 0.4830; 0.9835 0.2417 0.7245; 0.0179 0.5123 0.4963; 0.9889 0.7273 0.2298; 0.2519 0.2339 0.4657; 0.2450 0.7293 0.4751; 0.4850 0.2427 0.2182; 0.4901 0.2300 0.7327; 0.5131 0.5144 0.9771; 0.4918 0.7432 0.2110; 0.7336 0.0177 0.7014; 0.7639 0.2294 0.9696; 0.7801 0.2555 0.4722; 0.7635 0.7272 0.9694", "Zr": "0.9866 0.2416 0.2319; 0.0126 0.5130 0.9756; 0.9780 0.7416 0.7351; 0.2362 0.0093 0.2114; 0.2351 0.0132 0.7257; 0.2633 0.2414 0.9642; 0.2376 0.5110 0.7297; 0.2689 0.7487 0.9718; 0.5174 0.0135 0.9883; 0.5274 0.0325 0.4698; 0.7395 0.0077 0.2356; 0.7382 0.5144 0.2415; 0.7304 0.5096 0.7103; 0.7681 0.7420 0.4714", "Y": "0.2428 0.5083 0.2115; 0.4910 0.7488 0.7367", "O": "0.1359 0.1679 0.1078; 0.1253 0.1382 0.3516; 0.1242 0.1502 0.6002; 0.1276 0.1514 0.8426; 0.0533 0.4198 0.1984; 0.2139 0.4242 0.5176; 0.0576 0.4232 0.7126; 0.1867 0.4228 0.9713; 0.1226 0.6598 0.0961; 0.1213 0.6332 0.3554; 0.1194 0.6539 0.6051; 0.1267 0.6435 0.8473; 0.0635 0.9108 0.2226; 0.2175 0.9225 0.4895; 0.0583 0.9237 0.7095; 0.2107 0.9339 0.9897; 0.3781 0.1062 0.0998; 0.3775 0.0997 0.3478; 0.3796 0.1437 0.5905; 0.3828 0.0970 0.8518; 0.3436 0.3442 0.3212; 0.3233 0.3304 0.7744; 0.4231 0.3425 0.0433; 0.3833 0.6108 0.0941; 0.3774 0.6481 0.3479; 0.3614 0.6346 0.6020; 0.3778 0.5920 0.8523; 0.3187 0.8363 0.2029; 0.3000 0.8367 0.7698; 0.4627 0.8247 0.9811; 0.6254 0.1465 0.1039; 0.6263 0.1659 0.3541; 0.6293 0.1705 0.5926; 0.6231 0.1276 0.8482; 0.5685 0.4197 0.2455; 0.7105 0.4361 0.4837; 0.5516 0.4142 0.7075; 0.6699 0.3963 0.9631; 0.6281 0.6358 0.0992; 0.6307 0.6623 0.3448; 0.6335 0.6597 0.5981; 0.6309 0.6343 0.8535; 0.5570 0.9260 0.2603; 0.7009 0.9331 0.4718; 0.5419 0.9457 0.6598; 0.6994 0.9130 0.0131; 0.8640 0.1230 0.1137; 0.8818 0.0936 0.3567; 0.8798 0.1007 0.5965; 0.8580 0.1072 0.8367; 0.8130 0.3316 0.2701; 0.9660 0.3226 0.4776; 0.8098 0.3269 0.6995; 0.9332 0.3271 0.9581; 0.8700 0.6006 0.1015; 0.8843 0.5969 0.3563; 0.8778 0.6080 0.6005; 0.8685 0.5815 0.8425; 0.8182 0.8269 0.2446; 0.9503 0.8268 0.4828; 0.7939 0.8344 0.7374; 0.9444 0.7900 0.9435"}}, "notes_on_the_results": {"doubts": ["In LDA, the reversed state of the route across the cation planes relaxed to a structure nearer to the tetragonal phase. It ended 0.26 Å rms from the pure tetragonal phase, with 1 atom over 0.7 Å from its sites, and 16% of the way to the antipolar phase.", "r²SCAN+rVV10 found no saddle near the free path's top, which was only relaxed across PET-MAD's path, and wasn't relaxed in other functionals.", "The free path's top lies at 2.40 eV a cell in PET-MAD and 2.19 in r²SCAN+rVV10, where an atom has moved 0.76 Å from the path. So the search is a poor guide here, and it wasn't tested that this saddle still joins the two states."]}, "run_times": ["tighter r²SCAN+rVV10 relaxations of the phases in our DFT code, 12 runs (94 atoms): 49 to 259 s each on 8 vCPUs (AMD EPYC, Intel Xeon).", "one route's r²SCAN+rVV10 relaxations and elastic bands in our DFT code, with starts and steps from PET-MAD, 3 runs (94 atoms): 1,033 to 2,906 s each on 8 vCPUs (Intel Xeon).", "a search for paths with PET-MAD, and its r²SCAN+rVV10 saddles in our DFT code, 2 runs (94 atoms): 1,009 to 1,089 s each on 16 vCPUs (AMD EPYC, Intel Xeon).", "r²SCAN+rVV10 single points in our DFT code, with a search for lower electronic states and Bader charges (94 atoms): 2,279 s on 8 vCPUs (Intel Xeon).", "the phases, bands and saddle relaxed again in r²SCAN, in our DFT code, with steps from PET-MAD (94 atoms): 1,746 s on 8 vCPUs (Intel Xeon).", "tighter r²SCAN relaxations of the phases in our DFT code (94 atoms): 447 s on 8 vCPUs (Intel Xeon).", "r²SCAN single points in our DFT code, with a search for lower electronic states (94 atoms): 461 s on 8 vCPUs (AMD EPYC 9755).", "the phases, bands and saddle relaxed again in PBEsol, in our DFT code, with steps from PET-MAD (94 atoms): 1,324 s on 8 vCPUs (Intel Xeon).", "tighter PBEsol relaxations of the phases in our DFT code (94 atoms): 117 s on 8 vCPUs (AMD EPYC).", "PBEsol single points in our DFT code, with a search for lower electronic states (94 atoms): 586 s on 8 vCPUs (Intel Xeon).", "the phases, bands and saddle relaxed again in LDA, in our DFT code, with steps from PET-MAD (94 atoms): 303 s on 8 vCPUs (AMD EPYC).", "tighter LDA relaxations of the phases in our DFT code (94 atoms): 197 s on 8 vCPUs (AMD EPYC).", "LDA single points in our DFT code, with a search for lower electronic states (94 atoms): 107 s on 8 vCPUs (AMD EPYC).", "HSE06 single points in our DFT code, with a search for lower electronic states (94 atoms): 63 s on one H100.", "r²SCAN+rVV10 single points in our DFT code, with a search for lower electronic states and Berry phases (94 atoms): 1,445 s on 8 vCPUs (Intel Xeon).", "r²SCAN single points in our DFT code, with a search for lower electronic states and Berry phases (94 atoms): 3,179 s on 8 vCPUs (Intel Xeon).", "PBEsol single points in our DFT code, with a search for lower electronic states and Berry phases (94 atoms): 442 s on 8 vCPUs (Intel Xeon).", "r²SCAN+rVV10 single points in our DFT code, with a search for lower electronic states, 2 runs (94 atoms): 152 to 983 s each on 8 vCPUs (Intel Xeon)."]}